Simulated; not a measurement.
{"formula": "CaPtV2O8", "space_group": "P-3m1", "property": "relaxed structure and formation energy", "method": {"name": "r²SCAN", "program": "our DFT code", "known_error": "On oxides and halides in our tests, it missed measured formation enthalpies by 0.07 eV per atom and volumes by 1% on average. Its competing phases and elements may have used any of our builds. Put on one zero, their energies agreed within 0.13 meV per atom in nine of ten, but about one magnetic run in fifty ended in another state."}, "notes": ["A learned potential took the relaxation's first steps, and DFT finished it. No distortion of lower symmetry was looked for, except any that an order of spins or orbitals brings, so the crystal may be unstable against one.", "The values with spin–orbit coupling rest on a further run, with no atom moved. All the others leave it out. In our tests on six compounds, our DFT code and VASP differed by 0.01 eV per atom on average in the coupling's effect on the formation energy.", "The hull is built from a list of measured and predicted phases of these elements, in the same method. Most of those were relaxed by a learned potential and then loosely by DFT, which in a few left the potential's cell as it was.", "In our tests the cohesive energies of 22 transition metals missed by 0.4 eV per atom on average, and a compound carries its elements' errors in proportion.", "A label such as O1 counts that element's sites, in the structure's order.", "The formation energy is relative to fcc Ca, fcc Pt, bcc V and O₂ molecules.", "Our list of phases has no other structure of this formula, so none was compared.", "In our tests on thirteen oxides of pentavalent V, the gap in r²SCAN was from 13% narrower than the measured one to 30% wider, and more often wider."], "structure": {"cell": {"a": 5.512, "c": 6.39}, "sites": [["Ca", "1a", 0, 0, 0], ["Pt", "1b", 0, 0, 0.5], ["V", "2d", "1/3", "2/3", 0.2293], ["O", "2d", "1/3", "2/3", 0.9758], ["O", "6i", 0.1576, 0.8424, 0.3009]], "relaxed_in": "r²SCAN", "before_relaxation": {"source": "a calculated one from the Alexandria database", "space_group": "P-3m1", "cell": {"a": 5.617, "c": 6.461}, "sites": [["Ca", "1a", 0, 0, 0], ["Pt", "1b", 0, 0, 0.5], ["V", "2d", "1/3", "2/3", 0.2319], ["O", "2d", "1/3", "2/3", 0.9762], ["O", "6i", 0.1564, 0.8436, 0.2994]]}}, "values": {"formation_energy_eV_per_atom": -2.187, "energy_above_hull_meV_per_atom": 82, "cohesive_energy_eV_per_atom": 5.51, "band_gap_eV": 2.15, "gap_is_direct": false, "least_direct_gap_eV": 2.3, "density_g_per_cm3": 4.59, "volume_Å3_per_atom": 14.01, "magnetic_order": "none", "formation_energy_with_spin_orbit_eV_per_atom": -2.197, "band_gap_with_spin_orbit_eV": 2.12, "least_direct_gap_with_spin_orbit_eV": 2.24, "dimensions_of_bonding": 3, "is_polar": false, "nearest_neighbours_Å": {"V–O": 1.62, "Pt–O": 1.97, "Ca–O": 2.44}, "neighbours": {"Ca": "12 O (6 at 2.44 and 6 at 3.19 Å) and 2 Pt at 3.20 Å", "Pt": "6 O at 1.97 Å [PtO₆ octahedron, angles 83 to 97°]", "V": "4 O (1 at 1.62 and 3 at 1.74 Å) [VO₄ tetrahedron, angles 105 to 113°]", "O1": "1 V at 1.62 Å and 3 Ca at 3.19 Å", "O2": "1 V at 1.74 Å, 1 Pt at 1.97 Å (V–O–Pt 155°) and 1 Ca at 2.44 Å"}, "shortest_distances_of_other_pairs_Å": {"Ca–V": 3.5, "Pt–V": 3.62}, "lowest_mixture_of_other_formulas": [{"formula": "CaV2O6", "space_group": "C2/m", "share_of_atoms": 0.75, "formation_energy_eV_per_atom": -2.817, "structure_is_from": "the Materials Project"}, {"formula": "PtO2", "space_group": "Pnnm", "share_of_atoms": 0.25, "formation_energy_eV_per_atom": -0.625, "structure_is_from": "the Materials Project"}], "energy_above_that_mixture_meV_per_atom": 82}, "notes_on_the_results": {"notes": ["Through its 12 O, Ca shares faces with 2 Pt, and edges with 6 Ca and 6 V. Through its 6 O, Pt shares faces with 2 Ca, and corners with 6 V. Through its 4 O, V shares edges with 3 Ca, and corners with 3 Pt.", "No moments survive from a start with parallel spins.", "The band gap is indirect, from L to a point near k = (0.22, 0.22, 0). The least direct gap lies at a point near k = (0.29, 0.13, 0.49). Here k is in the reciprocal axes of the conventional cell."]}, "run_times": {"relaxation_and_ground_state": ["The learned potential PET-OMat, first guess at the structure, which DFT may not use (12 atoms): 7 s on 4 vCPUs (Intel Xeon).", "Our DFT code, r²SCAN single point, 3 runs (12 atoms): from 5 s (36 k-points) to 11 s (288 k-points) on 4 vCPUs (AMD EPYC), summing to 26 s.", "Our DFT code, r²SCAN relaxation (12 atoms, 4×4×4 k-mesh, 6 steps): 13 s on 4 vCPUs (AMD EPYC).", "Our DFT code, r²SCAN single point with band energies, 3 runs (12 atoms, 4×4×4 k-mesh): from 10 s (bands at 26 k-points) to 16 s (bands at 55 k-points) on 4 vCPUs (AMD EPYC), summing to 40 s.", "Our DFT code, r²SCAN+SOC single point with band energies (12 atoms, 36 k-points, bands at 11 k-points): 17 s on 4 vCPUs (AMD EPYC).", "Together these used 6.9 vCPU-minutes."]}}